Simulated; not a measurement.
{"formula": "NiRh2Ir2", "space_group": "Immm", "property": "optical response and colour of a metal", "method": {"name": "r²SCAN", "program": "dft", "known_error": "In our tests on 21 metals, its reflectance near 633 nm missed the measured one by 4 percentage points in the median, but by 19 to 28 in copper, TiN and AuAl₂, and in an earlier test by 38 in VN."}, "notes": ["The spectrum is that of independent particles, without local fields or spin–orbit coupling. The free electrons' damping isn't calculated, but taken as 0.1 eV. The transitions between bands are smeared by 0.1 eV, and their lifetimes, which would smooth peaks and dips, are left out.", "A reflectance is a flat surface's at normal incidence, and the colour is that of its mirror reflection in daylight. They and ε are means over polarisations. The film is free-standing and has that mean ε, and the sunlight is AM1.5G. The sphere is far smaller than the wavelength, and a value for a range is a mean over photon energy.", "These are the figures of the magnetic order that is given, and can change much with that order. The plasma energy and colour can be far off if the moments are false.", "The lowest plasmon is taken as the first energy at which ε₁ rises through zero with an ε₂ under 2, or under 5 if that zero is sharp."], "caution": "The crystal's structure or ground state is in some doubt; see the notes after the results.", "values": {"unscreened_plasma_energy_of_free_electrons_eV": 6.54, "least_unscreened_plasma_energy_over_polarisations_eV": 5.37, "polarisation_of_plasmon_and_onset": "along a", "lowest_plasmon_eV": null, "interband_onset_eV": null, "reflectance_percent": {"450 nm": 75, "550 nm": 78, "633 nm": 78, "650 nm": 78}, "permittivity_at_633_nm": {"ε1": -31, "ε2": 38}, "interband_ε2": {"0.5 eV": 212, "0.75 eV": 141, "1 eV": 97, "1.25 eV": 62, "1.5 eV": 49, "2 eV": 36, "3 eV": 17, "5 eV": 5.0}, "plasmonic_quality_−ε1/ε2_at_633_nm": 0.8, "colour_CIELAB": {"L*": 91, "a*": -1, "b*": 2, "C*": 2}, "sunlight_absorbed_by_an_opaque_piece_percent": 20, "daylight_through_a_10_nm_film_percent": 9, "width_of_hyperbolic_range_eV": 0.0, "absorption_of_a_small_sphere_in_water_um2_per_um3": {"400 to 700 nm": 7.0, "700 to 1350 nm": 1.7}, "mean_interband_ε2_from_800_to_2500_nm": 103}, "structure": {"cell": {"a": 2.683, "b": 3.737, "c": 13.295}, "sites": [["Ni", "2a", 0, 0, 0], ["Rh", "4i", 0, 0, 0.1972], ["Ir", "4i", 0, 0, 0.4038]], "relaxed_in": "r²SCAN", "starting_structure": "a calculated one from the Alexandria database"}, "ground_state": {"method": "r²SCAN", "program": "dft", "energy_above_hull_meV_per_atom": 32, "magnetic_order": "ferromagnetic", "kind_of_order_is_decided_in_this_method": false}, "notes_on_the_results": {"notes": ["The free electrons' plasma energy is 6.54 eV (7.5 along a, 6.5 along b and 5.4 along c). The plasmon is given for light polarised along a, where the crystal conducts best. That polarisation's ε₁ first rises through zero at 9.00 eV, but with an ε₂ of 2.3 that is too damped to count as a plasmon. With such a loss a zero counts only if its width is under a fifth of its energy, and this one's width is 3.12 eV. That polarisation has no plasmon up to 24 eV.", "For light polarised along a, the ε₂ of the transitions between bands is already over 1 at 0.3 eV, the lowest energy that is looked at, so no onset is given.", "The absorption of a small sphere of it in water has no strong, clear peak between 0.5 and 5 eV, but rises to 73 μm² per μm³ by 5 eV. The sphere's plasmon needs ε₁ near −3.5 and a small ε₂.", "The remaining notes are on the crystal's structure and ground state.", "The magnetic order is undecided, since the lowest states are too close to rank with confidence. DFT often gives a metal weak moments that the real one lacks, so this one's may not be real."]}, "run_times": {"this_property": ["r²SCAN single point with independent-particle optics (5 atoms, 1,600 k-points, 92 bands, k·p interpolation between the k-points, spin-polarised): 3.9 min on 4 vCPUs (AMD EPYC)."]}}